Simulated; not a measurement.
{"formula": "SrGeF", "space_group": "R-3m", "property": "lattice thermal conductivity", "of": {"temperature_K": 300}, "method": {"name": "the phonons' Boltzmann equation with three-phonon, four-phonon and isotope scattering, and wave-like tunnelling between branches, on forces from r²SCAN", "program": "The DFT code, phono3py 4.13 and FourPhonon 1.3, with our own scripts for the force constants", "known_error": "In our test of r²SCAN near 300 K on 44 crystals that are bonded in three dimensions, it lay typically 13% above single crystals' measured values and 50% above polycrystals', and one in ten was off by a factor of 2."}, "notes": ["The crystal is taken as perfectly ordered, and any mixing of its elements on one kind of site, as in a solid solution, would usually lower the conductivity, and greatly if their masses differ widely.", "The conductivity is a mean over directions, for the perfect lattice as it is at 0 K, whether or not that survives to this temperature.", "The force constants were fitted to the forces in 124 randomly displaced supercells, with Born charges found by perturbation theory with r²SCAN.", "The strongest bonds set the cubic forces' share, which says little of a loosely held atom.", "The carriers' medians are weighted by the heat that each mode carries, and that of the free path needn't be the product of the other two. These medians follow whichever modes still carry the heat, so more scattering can raise them.", "Branches are counted from the lowest at each wavevector.", "The phonons' mesh has 2,025 wavevectors, and a listed mode's share of the heat is that of all its equivalent wavevectors together. The modes nearest Γ also stand for the longer waves that the mesh misses, so their shares, and those of the lowest frequencies, depend on the mesh.", "Tunnelling between branches is in the conductivity, and is left out of the shares of the heat and of the medians.", "Wavevectors q are in the reciprocal axes of the conventional cell."], "structure": {"cell": {"a": 4.085, "c": 25.956}, "sites": [["Sr", "6c", 0, 0, 0.1017], ["Ge", "6c", 0, 0, 0.3528], ["F", "6c", 0, 0, 0.1978]], "relaxed_in": "r²SCAN", "starting_structure": "a calculated one from the Alexandria database"}, "values": {"conductivity_W_per_m_K": 6.7, "conductivity_by_axis_W_per_m_K": {"a": 6.9, "b": 6.9, "c": 6.3}, "isotopically_pure_conductivity_W_per_m_K": 6.8, "conductivity_in_100_nm_grains_W_per_m_K": 4.6, "conductivity_by_axis_within_one_100_nm_grain_W_per_m_K": {"a": 4.8, "b": 4.8, "c": 4.4}, "frequency_below_which_heat_is_carried_in_100_nm_grains_cm-1": {"50%": 81, "90%": 137}, "percent_of_heat_by_the_lowest_three_branches_in_100_nm_grains": 60, "lattice_thermal_diffusivity_mm2_per_s": 3.6, "isochoric_heat_capacity_MJ_per_m3_K": 1.86, "heat_carriers": {"median_free_path_nm": 23, "median_speed_km_per_s": 2.4, "median_lifetime_ps": 9.3, "percent_of_heat_capacity_that_carries_half_the_heat": 2.5}, "frequency_below_which_heat_is_carried_cm-1": {"50%": 65, "90%": 127}, "percent_of_heat_by_frequency_cm-1": {"0 to 20": 12, "20 to 40": 20, "40 to 60": 14, "60 to 80": 17, "80 to 100": 14, "100 to 120": 11, "120 to 140": 6, "140 to 160": 3, "over 160": 3}, "percent_of_heat_by_branch": {"1": 27, "2": 22, "3": 22, "4": 7, "5": 7, "6": 4, "7 to 18": 10}, "modes_that_carry_the_most_heat": [{"branch": 1, "at": "q = (1/15, 0, 1/3)", "equivalent_wavevectors": 6, "frequency_cm-1": 18, "speed_km_per_s": 2.3, "lifetime_ps": 320, "percent_of_heat": 4.2}, {"branch": 3, "at": "q = (1/15, 0, 0)", "equivalent_wavevectors": 6, "frequency_cm-1": 31, "speed_km_per_s": 4.9, "lifetime_ps": 49, "percent_of_heat": 3.6}, {"branch": 3, "at": "q = (0, 1/15, 1/3)", "equivalent_wavevectors": 6, "frequency_cm-1": 35, "speed_km_per_s": 4.5, "lifetime_ps": 50, "percent_of_heat": 2.5}, {"branch": 1, "at": "q = (1/15, 0, 0)", "equivalent_wavevectors": 6, "frequency_cm-1": 17, "speed_km_per_s": 2.8, "lifetime_ps": 78, "percent_of_heat": 1.8}, {"branch": 3, "at": "q = (0, 0, 1/3)", "equivalent_wavevectors": 2, "frequency_cm-1": 20, "speed_km_per_s": 4.6, "lifetime_ps": 120, "percent_of_heat": 1.6}, {"branch": 2, "at": "q = (1/15, 0, 1/3)", "equivalent_wavevectors": 6, "frequency_cm-1": 19, "speed_km_per_s": 2.5, "lifetime_ps": 110, "percent_of_heat": 1.6}, {"branch": 2, "at": "q = (1/15, 0, 0)", "equivalent_wavevectors": 6, "frequency_cm-1": 18, "speed_km_per_s": 3.0, "lifetime_ps": 56, "percent_of_heat": 1.5}, {"branch": 1, "at": "q = (1/15, 1/15, 1/3)", "equivalent_wavevectors": 12, "frequency_cm-1": 30, "speed_km_per_s": 2.6, "lifetime_ps": 48, "percent_of_heat": 1.2}], "heat_capacity_weighted_anharmonic_linewidth_percent_of_frequency": 2.0, "cubic_forces_at_classical_thermal_displacements_percent_of_harmonic": 19, "four_phonon_percent_of_heat_carrying_phonons_scattering": 6, "tunnelling_percent_of_conductivity": 3}, "ground_state": {"method": "r²SCAN", "program": "dft", "energy_above_hull_meV_per_atom": 32, "magnetic_order": "none"}, "notes_on_the_results": {"notes": ["The conductivity would be 7% higher without four-phonon scattering, and unchanged in the relaxation-time approximation.", "Our own correction for the longest sound waves, which phono3py's mesh samples poorly, gives 8% of the conductivity.", "The grains' walls are taken to scatter every phonon. The conductivity in grains includes 0.18 W/(m K) of tunnelling, which was calculated again with the walls' scattering added to the modes' widths. The values by axis within one grain include tunnelling.", "By the fitted force constants, the lowest optical mode at Γ is 91 cm⁻¹, moving the atoms mostly perpendicular to c, with 94% of its kinetic energy on Sr; and the lowest mode of the waves that double the cell, at q = (0, 0, 3/2), is 49 cm⁻¹, moving the atoms mostly perpendicular to c, with 65% of its kinetic energy on Ge and 33% on Sr. A mode can be low because its atoms are heavy, so these shares needn't show which atom is held most loosely.", "A separate calculation of its harmonic spectrum, by frozen waves, found no imaginary mode at its own wavevectors.", "The remaining notes are on the crystal's structure and ground state.", "At its size, the gap in r²SCAN is typically 20 to 40% too narrow, by our tests, and can be under half the real one."]}, "run_times": {"this_property": ["Drawing of randomly displaced supercells: 1 s on 4 vCPUs (AMD EPYC).", "r²SCAN single point, 122 runs: from 10 s (24 atoms, 2×2×2 k-mesh) to 28 s (30 atoms, 12 k-points) on 4 vCPUs, summing to 36 min.", "r²SCAN single point, 6 runs: from 10 s (18 atoms, 48 k-points) to 21 s (30 atoms, 36 k-points) on 16 vCPUs (AMD EPYC), summing to 83 s.", "r²SCAN DFPT permittivity and Born charges with their ground state (6 atoms, 392 k-points, further k-points of its own for the field's response): 58 s on 16 vCPUs (AMD EPYC).", "phono3py and FourPhonon, phonon Boltzmann transport with three-phonon scattering and randomly sampled four-phonon processes, after a fit of force constants to given forces (6 atoms, 2,025 three-phonon q-points): 3.1 min on 16 vCPUs (AMD EPYC).", "Together these used 3.9 vCPU-hours."]}}